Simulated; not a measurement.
{"formula": "La2Ni2Ag3", "space_group": "C2/m", "property": "Bader charges", "method": {"name": "r²SCAN, with Bader's analysis of the density", "program": "our DFT code", "known_error": "In our tests on over 100 crystals, our DFT code's and VASP's mean charges of an element differed by 0.01 e in the median, and by about 0.3 e at most, in perchlorates, where our DFT code's match a calculation with all the electrons."}, "notes": ["Sites are numbered by element in the order of the structure's list, and are given only where an element's atoms differ by 0.05 e or more.", "A Bader charge is not an oxidation state: in a salt it's usually smaller, and in an alloy it also counts how the atoms share the space.", "Our own script averages the atoms' charges, and gives any maximum of the density on a bond between two like atoms of a non-metal or metalloid to those atoms.", "Electrons between the atoms, as in an electride, count as an atom's unless the density has a maximum there."], "values": {"mean_charges_e": {"La": 1.34, "Ni": -0.69, "Ag": -0.43}, "charges_of_unlike_sites_e": {"Ag1": -0.39, "Ag2": -0.46}, "mean_basin_volumes_Å3": {"La": 22.1, "Ni": 17.2, "Ag": 21.2}}, "structure": {"cell": {"a": 9.836, "b": 4.194, "c": 6.964, "beta": 98.46}, "sites": [["La", "4i", 0.3761, 0, 0.6627], ["Ni", "4i", 0.0798, 0, 0.6475], ["Ag", "2a", 0, 0, 0], ["Ag", "4i", 0.3137, 0, 0.1257]], "relaxed_in": "r²SCAN", "starting_structure": "a calculated one from the Alexandria database"}, "ground_state": {"method": "r²SCAN", "program": "our DFT code", "energy_above_hull_meV_per_atom": 48, "magnetic_order": "none"}, "run_times": {"this_property": ["Our DFT code, r²SCAN single point with Bader charges (7 atoms, 750 k-points): 18 s on 16 vCPUs (AMD EPYC)."]}}